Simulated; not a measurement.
{"formula": "Ni5Rh4Ir", "space_group": "C2/m", "property": "Mössbauer parameters", "of": {"nucleus": "193Ir"}, "method": {"name": "r²SCAN", "program": "dft", "known_error": "These runs use the DFT code's usual PAW data, as the ground state did."}, "notes": ["The hyperfine field rests on the calculated magnetic order, leaves out its orbital and dipolar parts, which can be as large, and isn't given as a value. It has hardly been tested at this nucleus, and may be several times off.", "Spin–orbit coupling is left out, which can move the gradients at and beside Ir. In our tests it moved some heavy elements' by next to nothing, and Bi's in Bi₂Se₃ by over half.", "The gradients are those of the magnetic state, whose order, uneven filling of the orbitals or slight distortion can give a site a gradient or an asymmetry that the structure's symmetry forbids.", "The remaining notes are on the crystal's structure and ground state.", "r²SCAN can give a metal moments that are too large, or that the real one lacks, and can choose the wrong order."], "structure": {"cell": {"a": 13.331, "b": 3.678, "c": 5.169, "beta": 101.54}, "sites": [["Ni", "2a", 0, 0, 0], ["Ni", "4i", 0.2018, 0, 0.1017], ["Ni", "4i", 0.4009, 0, 0.7033], ["Rh", "4i", 0.2005, 0, 0.6003], ["Rh", "4i", 0.4001, 0, 0.1878], ["Ir", "2c", 0, 0, 0.5]], "relaxed_in": "r²SCAN", "starting_structure": "a calculated one from the Alexandria database"}, "values": {"sites": {"Ir": {"isomer_shift_mm_per_s": 0.81, "quadrupole_splitting_mm_per_s": -0.52, "Vzz_1e21_V_per_m2": -3.05, "asymmetry": 0.8, "Vzz_axis": "at 23° to its shortest bond (to Ni)", "contact_hyperfine_field_T": null}}}, "ground_state": {"method": "r²SCAN", "program": "dft", "energy_above_hull_meV_per_atom": 39, "magnetic_order": "ferromagnetic"}, "notes_on_the_results": {"notes": ["The parameters are for atoms at rest. Velocities are for the γ ray of 73 keV. The splitting has the sign of eQVzz, for the ground level's tabulated quadrupole moment Q of +751 mb (Stone, IAEA, INDC(NDS)-0833, 2021).", "At Ir the calculation gives a contact hyperfine field of −57.0 T, counted as positive along the crystal's net spin moment.", "By Löwdin's projections in the DFT code, Ir's d orbitals hold 7.93 electrons, and dxy + dx²−y² − (dxz + dyz)/2 − dz² is 0.00, with z along the axis of Vzz. These counts move charge from anions to cations, so they compare only between sites with like neighbours, and to about 0.03 electron. A positive imbalance makes Vzz more positive, but uneven p orbitals, which aren't counted, often outweigh it.", "The isomer shift is against Ir metal, from the density at the nucleus by a straight line that is fitted to the measured shifts of 7 sites. So few sites make the known error itself unsure, and five of them are complex ions, which we calculated in salts of our own choice."]}, "run_times": {"this_property": ["r²SCAN single point with electric field gradients (10 atoms, 3,600 k-points, spin-polarised): 9.5 min on 16 vCPUs (Intel Xeon).", "r²SCAN single point with electric field gradients on a coarser k-mesh as a check (10 atoms, 1,600 k-points, spin-polarised): 3.0 min on 16 vCPUs (Intel Xeon).", "r²SCAN single point (10 atoms, 756 k-points, spin-polarised): 67 s on 16 vCPUs (AMD EPYC).", "Together these used 3.6 vCPU-hours."]}}